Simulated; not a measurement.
{"material": "AuZn on InP(001)", "family": "metallic compounds on III–V and II–VI semiconductors", "design": {"semiconductor": "InP", "face": "(001)", "contact": "AuZn"}, "name": "AuZn on InP(001)", "semiconductor": "InP", "semiconductor_face": "(001)", "contact": "AuZn", "contact_structure": "relaxed from COD 1510322", "contact_space_group": "Pm-3m", "spin": "none, so any magnetic order is left out", "terminating_element": null, "segregated_element": null, "method": "Periodic cells of alternating semiconductor and contact, each with two interfaces and its own orientation of the contact, which takes the strain. The learned potential PET-MAD chose each cell's endings and arrangement. Our DFT code then relaxed all but the semiconductor's middle in r²SCAN (PAW, 480 eV). A barrier joins r²SCAN's Fermi level to the bulk's HSE06 band edges through the electrostatic potential in that middle, with spin–orbit coupling in the valence edge. It and the interface energy are means of the cell's two interfaces. The interface energy is against the bulk semiconductor and the strained contact, whose strain energy is the learned potential's, at the chemical potentials given, which are in the middle of any range that is left free, and against the pure element for any added atoms. That with no reservoir has each cell at the potentials that favour it least, of those that the two crystals allow. A relaxation has settled once its forces are under 0.12 eV/Å and the next step promises under 0.03 eV, or once they are under 0.35 eV/Å and two steps have gained under 0.03 eV.", "check_against_measurements": {"summary": "This method failed its comparison with measurements on such contacts. Against 47 published barriers of cleanly laid contacts on III–V crystals, nearly all pure metals and two on an antimony-covered face, it was 0.30 eV off (root mean square), and 0.19 eV too low on average. The difference between two contacts on one crystal was 0.22 eV off, which is worse than the 0.17 eV of predicting none, though the difference between two semiconductors under one metal did beat that. These compounds, the ordered alloys and interface energies are unchecked. So these values are this method's, and aren't known to be a real contact's.", "properties": {}}, "notes": ["every interface is clean and at 0 K; the search lets the outer 3 to 4 Å of each crystal mix, which for a reactive metal can take up most or all of the contact, as that may be only 11 Å thick", "the search is short and can miss the lowest arrangement, and the barriers have no image lowering or band bending", "the k-mesh is shifted to leave out the zone's centre, so states at a band's very edge aren't sampled; a negative barrier means that the Fermi level lies in the band, and its size is rough", "VASP supplied the band edges' small steps from the k-mesh to the true extrema, and the spin–orbit shift"], "caution": "Some of these results are doubtful; see the notes after them.", "electron_barrier_eV": 0.56, "hole_barrier_eV": 0.78, "hse06_band_gap_eV": 1.34, "interface_energy_J_per_m2": 0.56, "interface_energy_with_no_reservoir_J_per_m2": 0.83, "values_are": "means over the cells", "cells_without_a_result": 0, "barrier_standard_error_eV": 0.07, "barrier_standard_error_is": "from the 0.14 eV by which such a contact's cells usually scatter", "chemical_potentials_against_the_elements_eV": {"In": -0.38, "P": -0.38, "Au": -0.22, "Zn": -0.22}, "cells": [{"contact_face": "(100)", "contact_strains_percent": [-6.2, -6.2], "area_angstrom2": 69.7, "formula": "Au32In32P36Zn32", "electron_barrier_eV": 0.5, "hole_barrier_eV": 0.84, "interface_energy_J_per_m2": 0.47, "k_mesh": [4, 4, 1], "largest_force_eV_per_angstrom": 0.063, "relaxation_settled": true, "thickest_mixed_layer_angstrom": 0.0, "contact_atoms": 64, "contact_atoms_over_3.6_angstrom_from_the_semiconductors": 48, "structure_from_the_learned_potential": {"lattice_angstrom": [[8.349, 0.0, 0.0], [0.0, 8.349, 0.0], [-2.074, -2.062, 40.202]], "species": ["Au", "Au", "Au", "Au", "Au", "Au", "Au", "Au", "Zn", "Zn", "Zn", "Zn", "P", "P", "P", "P", "In", "In", "In", "In", "P", "P", "P", "P", "In", "In", "In", "In", "P", "P", "P", "P", "In", "In", "In", "In", "P", "P", "P", "P", "In", "In", "In", "In", "P", "P", "P", "P", "In", "In", "In", "In", "P", "P", "P", "P", "In", "In", "In", "In", "P", "P", "P", "P", "In", "In", "In", "In", "P", "P", "P", "P", "In", "In", "In", "In", "P", "P", "P", "P", "Zn", "Zn", "Zn", "Zn", "Au", "Au", "Au", "Au", "Au", "Au", "Au", "Au", "Zn", "Zn", "Zn", "Zn", "Zn", "Zn", "Zn", "Zn", "Au", "Au", "Au", "Au", "Au", "Au", "Au", "Au", "Zn", "Zn", "Zn", "Zn", "Zn", "Zn", "Zn", "Zn", "Au", "Au", "Au", "Au", "Au", "Au", "Au", "Au", "Zn", "Zn", "Zn", "Zn", "Zn", "Zn", "Zn", "Zn"], "cartesian_positions_angstrom": [[2.086, 8.335, -14.753], [6.261, 4.16, -14.753], [6.261, 8.335, -14.754], [2.086, 4.16, -14.754], [4.173, 2.075, -14.744], [4.173, 6.25, -14.744], [8.349, 6.25, -14.744], [8.348, 2.075, -14.744], [4.172, 4.167, -12.948], [-0.004, 4.167, -12.948], [-0.004, 8.342, -12.948], [4.172, 8.342, -12.948], [8.35, 6.255, -11.828], [4.176, 2.08, -11.826], [8.35, 2.08, -11.828], [4.175, 6.255, -11.829], [2.087, 2.086, -10.335], [2.087, 6.258, -10.337], [6.263, 6.259, -10.337], [6.263, 2.085, -10.334], [6.264, 4.173, -8.86], [2.09, 4.173, -8.859], [2.09, 8.344, -8.862], [6.264, 8.344, -8.86], [4.176, 4.173, -7.38], [4.175, 8.349, -7.381], [0.0, 4.172, -7.382], [0.001, 8.349, -7.382], [4.176, 6.261, -5.902], [4.176, 2.085, -5.9], [0.001, 6.26, -5.904], [0.0, 2.086, -5.9], [6.262, 2.087, -4.428], [6.262, 6.262, -4.428], [2.087, 2.087, -4.428], [2.087, 6.262, -4.428], [6.262, 4.174, -2.952], [6.262, 0.0, -2.952], [2.087, 4.174, -2.952], [2.087, 0.0, -2.952], [0.0, 8.349, -1.476], [0.0, 4.174, -1.476], [4.174, 8.349, -1.476], [4.174, 4.174, -1.476], [0.0, 2.087, 0.0], [0.0, 6.262, 0.0], [4.174, 2.087, 0.0], [4.174, 6.262, 0.0], [2.087, 6.262, 1.476], [2.087, 2.087, 1.476], [6.262, 6.262, 1.476], [6.262, 2.087, 1.476], [2.087, 0.0, 2.952], [2.087, 4.174, 2.952], [6.262, 0.0, 2.952], [6.262, 4.174, 2.952], [4.174, 4.174, 4.428], [4.174, 8.349, 4.428], [0.0, 4.174, 4.428], [0.0, 0.0, 4.428], [4.175, 6.261, 5.902], [4.175, 2.087, 5.902], [0.0, 6.261, 5.9], [0.0, 2.087, 5.9], [6.262, 2.089, 7.381], [6.262, 6.263, 7.381], [2.086, 2.089, 7.38], [2.086, 6.263, 7.381], [6.261, 8.349, 8.86], [6.261, 4.175, 8.86], [2.088, 8.349, 8.859], [2.089, 4.175, 8.859], [-0.0, 4.177, 10.333], [-0.0, 0.002, 10.333], [4.174, 4.177, 10.334], [4.174, 0.002, 10.334], [4.174, 2.09, 11.824], [8.348, 2.089, 11.823], [4.174, 6.264, 11.824], [8.348, 6.263, 11.823], [6.26, 2.089, 12.946], [6.26, 6.262, 12.946], [2.085, 2.089, 12.946], [2.085, 6.262, 12.946], [4.175, 2.09, 14.73], [8.349, 2.09, 14.73], [4.175, 6.266, 14.73], [8.349, 6.266, 14.73], [6.263, 4.177, 14.753], [2.089, 4.177, 14.752], [6.263, 0.002, 14.752], [2.089, 0.002, 14.752], [4.176, 4.18, 16.478], [2.089, 2.092, 16.497], [4.176, 0.005, 16.479], [2.089, 6.266, 16.497], [0.001, 4.18, 16.478], [6.263, 2.092, 16.497], [0.001, 0.006, 16.479], [6.263, 6.266, 16.497], [2.088, 4.179, 18.21], [0.001, 2.092, 18.407], [2.088, 0.005, 18.21], [0.001, 6.266, 18.407], [6.263, 4.179, 18.21], [4.176, 2.092, 18.408], [6.263, 0.005, 18.21], [4.176, 6.266, 18.408], [4.178, 4.182, 20.094], [2.09, 2.096, 20.094], [4.178, 0.007, 20.094], [2.09, 6.27, 20.094], [0.004, 4.182, 20.094], [6.265, 2.096, 20.094], [0.004, 0.007, 20.094], [6.265, 6.27, 20.094], [2.091, 4.182, 21.778], [0.004, 2.095, 21.985], [2.091, 0.008, 21.778], [0.004, 6.269, 21.984], [6.266, 4.182, 21.778], [4.179, 2.095, 21.985], [6.266, 0.008, 21.778], [4.179, 6.269, 21.985], [4.185, 4.185, 23.714], [2.096, 2.101, 23.695], [4.185, 0.011, 23.714], [2.096, 6.276, 23.695], [0.01, 4.186, 23.713], [6.27, 2.101, 23.695], [0.01, 0.011, 23.713], [6.27, 6.276, 23.695]]}, "structure_relaxed_in_r2scan": {"lattice_angstrom": [[8.349, 0.0, 0.0], [0.0, 8.349, 0.0], [-2.081, -2.083, 40.086]], "species": ["Au", "Au", "Au", "Au", "Au", "Au", "Au", "Au", "Zn", "Zn", "Zn", "Zn", "P", "P", "P", "P", "In", "In", "In", "In", "P", "P", "P", "P", "In", "In", "In", "In", "P", "P", "P", "P", "In", "In", "In", "In", "P", "P", "P", "P", "In", "In", "In", "In", "P", "P", "P", "P", "In", "In", "In", "In", "P", "P", "P", "P", "In", "In", "In", "In", "P", "P", "P", "P", "In", "In", "In", "In", "P", "P", "P", "P", "In", "In", "In", "In", "P", "P", "P", "P", "Zn", "Zn", "Zn", "Zn", "Au", "Au", "Au", "Au", "Au", "Au", "Au", "Au", "Zn", "Zn", "Zn", "Zn", "Zn", "Zn", "Zn", "Zn", "Au", "Au", "Au", "Au", "Au", "Au", "Au", "Au", "Zn", "Zn", "Zn", "Zn", "Zn", "Zn", "Zn", "Zn", "Au", "Au", "Au", "Au", "Au", "Au", "Au", "Au", "Zn", "Zn", "Zn", "Zn", "Zn", "Zn", "Zn", "Zn"], "cartesian_positions_angstrom": [[2.086, 8.346, -14.733], [6.261, 4.172, -14.733], [6.261, 8.346, -14.733], [2.086, 4.172, -14.733], [4.173, 2.085, -14.742], [4.173, 6.26, -14.742], [8.348, 6.26, -14.742], [8.348, 2.085, -14.743], [4.174, 4.175, -12.933], [-0.002, 4.175, -12.933], [-0.002, 8.35, -12.933], [4.174, 8.35, -12.933], [8.348, 6.263, -11.823], [4.173, 2.089, -11.82], [8.348, 2.089, -11.821], [4.174, 6.263, -11.822], [2.087, 2.089, -10.331], [2.087, 6.262, -10.335], [6.261, 6.262, -10.335], [6.262, 2.089, -10.331], [6.26, 4.178, -8.848], [2.088, 4.178, -8.848], [2.088, 8.348, -8.851], [6.261, 8.348, -8.851], [4.174, 4.173, -7.375], [4.174, 8.351, -7.377], [0.0, 4.173, -7.377], [0.0, 8.352, -7.379], [4.174, 6.263, -5.905], [4.174, 2.088, -5.901], [-0.001, 6.264, -5.906], [-0.0, 2.087, -5.901], [6.262, 2.087, -4.428], [6.262, 6.262, -4.428], [2.087, 2.087, -4.428], [2.087, 6.262, -4.428], [6.262, 4.174, -2.952], [6.262, 0.0, -2.952], [2.087, 4.174, -2.952], [2.087, 0.0, -2.952], [0.0, 8.349, -1.476], [0.0, 4.174, -1.476], [4.174, 8.349, -1.476], [4.174, 4.174, -1.476], [0.0, 2.087, 0.0], [0.0, 6.262, 0.0], [4.174, 2.087, 0.0], [4.174, 6.262, 0.0], [2.087, 6.262, 1.476], [2.087, 2.087, 1.476], [6.262, 6.262, 1.476], [6.262, 2.087, 1.476], [2.087, 0.0, 2.952], [2.087, 4.174, 2.952], [6.262, 0.0, 2.952], [6.262, 4.174, 2.952], [4.174, 4.174, 4.428], [4.174, 8.349, 4.428], [0.0, 4.174, 4.428], [0.0, 0.0, 4.428], [4.175, 6.262, 5.915], [4.174, 2.088, 5.915], [-0.0, 6.262, 5.912], [-0.0, 2.088, 5.913], [6.263, 2.086, 7.398], [6.263, 6.26, 7.398], [2.086, 2.086, 7.398], [2.086, 6.26, 7.398], [6.26, 8.348, 8.881], [6.26, 4.174, 8.881], [2.089, 8.348, 8.88], [2.089, 4.174, 8.88], [0.0, 4.171, 10.373], [0.0, -0.004, 10.373], [4.175, 4.171, 10.376], [4.175, -0.004, 10.376], [4.175, 2.083, 11.875], [8.349, 2.084, 11.874], [4.175, 6.258, 11.875], [8.349, 6.258, 11.874], [6.262, 2.084, 12.989], [6.262, 6.258, 12.989], [2.088, 2.084, 12.989], [2.088, 6.258, 12.989], [4.176, 2.085, 14.807], [8.35, 2.085, 14.807], [4.176, 6.259, 14.807], [8.35, 6.259, 14.807], [6.263, 4.172, 14.798], [2.089, 4.172, 14.798], [6.263, -0.003, 14.798], [2.089, -0.003, 14.798], [4.177, 4.172, 16.51], [2.089, 2.085, 16.531], [4.177, -0.002, 16.51], [2.089, 6.259, 16.531], [0.002, 4.172, 16.51], [6.264, 2.085, 16.531], [0.002, -0.002, 16.51], [6.264, 6.26, 16.531], [2.09, 4.173, 18.218], [0.003, 2.086, 18.368], [2.09, -0.002, 18.219], [0.003, 6.261, 18.368], [6.265, 4.173, 18.218], [4.178, 2.086, 18.368], [6.265, -0.002, 18.219], [4.178, 6.26, 18.368], [4.179, 4.174, 20.081], [2.092, 2.087, 20.08], [4.179, -0.0, 20.081], [2.092, 6.262, 20.08], [0.004, 4.174, 20.08], [6.266, 2.087, 20.081], [0.004, -0.0, 20.081], [6.266, 6.262, 20.081], [2.092, 4.175, 21.792], [0.005, 2.088, 21.941], [2.092, 0.001, 21.793], [0.005, 6.263, 21.941], [6.267, 4.175, 21.793], [4.18, 2.088, 21.941], [6.267, 0.001, 21.793], [4.18, 6.263, 21.941], [4.18, 4.176, 23.647], [2.093, 2.09, 23.627], [4.18, 0.002, 23.647], [2.093, 6.264, 23.627], [0.006, 4.176, 23.647], [6.267, 2.09, 23.627], [0.006, 0.002, 23.647], [6.267, 6.264, 23.627]]}}, {"contact_face": "(110)", "contact_strains_percent": [-0.6, -6.2], "area_angstrom2": 52.3, "formula": "Au17In24P27Zn21", "electron_barrier_eV": 0.67, "hole_barrier_eV": 0.67, "interface_energy_J_per_m2": 0.53, "rough_electron_barriers_at_the_semiconductors_upper_and_lower_faces_from_the_field_in_its_middle_eV": [0.61, 0.72], "k_mesh": [6, 4, 1], "largest_force_eV_per_angstrom": 0.078, "relaxation_settled": true, "thickest_mixed_layer_angstrom": 0.0, "contact_atoms": 38, "contact_atoms_over_3.6_angstrom_from_the_semiconductors": 28, "structure_from_the_learned_potential": {"lattice_angstrom": [[4.174, 4.174, 0.0], [-8.349, 4.174, 0.0], [-1.666, 1.659, 37.551]], "species": ["Zn", "Zn", "Au", "Zn", "Au", "Zn", "Au", "Au", "Au", "Zn", "Zn", "P", "P", "P", "In", "In", "In", "P", "P", "P", "In", "In", "In", "P", "P", "P", "In", "In", "In", "P", "P", "P", "In", "In", "In", "P", "P", "P", "In", "In", "In", "P", "P", "P", "In", "In", "In", "P", "P", "P", "In", "In", "In", "P", "P", "P", "In", "In", "In", "P", "P", "P", "Zn", "Zn", "Zn", "Au", "Au", "Au", "Au", "Zn", "Zn", "Zn", "Zn", "Au", "Zn", "Au", "Zn", "Au", "Zn", "Au", "Zn", "Au", "Zn", "Au", "Zn", "Au", "Zn", "Au", "Zn"], "cartesian_positions_angstrom": [[-0.413, 4.598, -15.335], [-7.684, 3.573, -15.452], [-5.133, 3.037, -15.053], [-5.666, 5.628, -15.357], [2.228, 4.067, -14.961], [-2.458, 2.516, -15.302], [-3.007, 5.099, -15.136], [0.128, 1.977, -14.733], [0.058, 4.153, -12.79], [3.998, 4.115, -12.911], [-4.126, 4.214, -12.897], [-4.178, 2.149, -11.862], [-4.173, 6.259, -11.819], [0.006, 1.975, -11.805], [-2.104, 2.093, -10.357], [-2.064, 6.279, -10.343], [-6.261, 6.24, -10.319], [-2.082, 4.182, -8.868], [2.08, 4.173, -8.865], [-6.259, 4.165, -8.831], [-4.16, 4.176, -7.383], [4.162, 4.175, -7.385], [-0.003, 4.173, -7.389], [-4.174, 6.262, -5.898], [-0.0, 2.088, -5.898], [-4.172, 2.083, -5.901], [-2.087, 2.087, -4.428], [-2.087, 6.262, -4.428], [-6.262, 6.262, -4.428], [-2.087, 4.174, -2.952], [-6.262, 4.174, -2.952], [2.087, 4.174, -2.952], [4.174, 4.174, -1.476], [0.0, 4.174, -1.476], [-4.174, 4.174, -1.476], [0.0, 2.087, 0.0], [-4.174, 2.087, 0.0], [-4.174, 6.262, 0.0], [-2.087, 6.262, 1.476], [2.087, 2.087, 1.476], [-2.087, 2.087, 1.476], [-6.262, 4.174, 2.952], [2.087, 4.174, 2.952], [-2.087, 4.174, 2.952], [0.0, 4.174, 4.428], [-4.174, 4.174, 4.428], [0.0, 0.0, 4.428], [-4.174, 2.086, 5.9], [-4.176, 6.262, 5.899], [0.001, 2.087, 5.904], [2.086, 2.087, 7.387], [-2.088, 2.091, 7.386], [-2.09, 6.264, 7.378], [2.085, 4.176, 8.859], [-2.102, 4.182, 8.859], [-6.25, 4.168, 8.861], [-0.017, 4.199, 10.323], [-4.164, 8.328, 10.323], [-4.176, 4.177, 10.361], [-0.004, 2.089, 11.783], [-4.193, 6.267, 11.864], [0.016, 6.259, 11.864], [-2.06, 1.888, 12.922], [2.052, 2.287, 12.915], [-2.091, 6.27, 12.909], [2.1, 4.176, 14.859], [0.002, 2.099, 14.82], [-5.236, 3.184, 15.09], [-3.081, 5.171, 15.113], [-0.498, 4.691, 15.397], [-3.645, 7.846, 15.346], [-5.726, 5.748, 15.448], [-2.607, 2.604, 15.481], [-4.724, 6.846, 17.727], [-4.164, 4.163, 17.43], [0.57, 5.694, 17.794], [1.021, 3.105, 17.247], [-6.75, 4.667, 17.814], [-2.058, 6.266, 17.457], [-1.566, 3.673, 17.863], [-1.004, 1.087, 17.239], [2.061, 4.189, 19.824], [-5.746, 5.734, 20.114], [-5.149, 3.074, 19.883], [-0.561, 4.641, 20.34], [0.007, 2.085, 19.682], [-3.635, 7.85, 20.152], [-3.156, 5.249, 19.778], [-2.547, 2.649, 20.306]]}, "structure_relaxed_in_r2scan": {"lattice_angstrom": [[4.174, 4.174, 0.0], [-8.349, 4.174, 0.0], [-1.622, 1.632, 37.597]], "species": ["Zn", "Zn", "Au", "Zn", "Au", "Zn", "Au", "Au", "Au", "Zn", "Zn", "P", "P", "P", "In", "In", "In", "P", "P", "P", "In", "In", "In", "P", "P", "P", "In", "In", "In", "P", "P", "P", "In", "In", "In", "P", "P", "P", "In", "In", "In", "P", "P", "P", "In", "In", "In", "P", "P", "P", "In", "In", "In", "P", "P", "P", "In", "In", "In", "P", "P", "P", "Zn", "Zn", "Zn", "Au", "Au", "Au", "Au", "Zn", "Zn", "Zn", "Zn", "Au", "Zn", "Au", "Zn", "Au", "Zn", "Au", "Zn", "Au", "Zn", "Au", "Zn", "Au", "Zn", "Au", "Zn"], "cartesian_positions_angstrom": [[-0.434, 4.555, -15.28], [-7.68, 3.63, -15.434], [-5.131, 3.039, -15.1], [-5.698, 5.63, -15.35], [2.21, 4.104, -14.958], [-2.42, 2.554, -15.349], [-3.021, 5.126, -15.175], [0.152, 1.969, -14.643], [0.058, 4.149, -12.698], [4.017, 4.082, -12.9], [-4.116, 4.222, -12.941], [-4.169, 2.171, -11.874], [-4.18, 6.236, -11.82], [0.007, 1.946, -11.788], [-2.113, 2.099, -10.346], [-2.073, 6.277, -10.354], [-6.244, 6.234, -10.313], [-2.075, 4.188, -8.87], [2.076, 4.173, -8.87], [-6.26, 4.158, -8.835], [-4.158, 4.174, -7.384], [4.159, 4.172, -7.386], [0.001, 4.173, -7.383], [-4.175, 6.261, -5.906], [-0.001, 2.085, -5.907], [-4.171, 2.087, -5.906], [-2.087, 2.087, -4.428], [-2.087, 6.262, -4.428], [-6.262, 6.262, -4.428], [-2.087, 4.174, -2.952], [-6.262, 4.174, -2.952], [2.087, 4.174, -2.952], [4.174, 4.174, -1.476], [0.0, 4.174, -1.476], [-4.174, 4.174, -1.476], [0.0, 2.087, 0.0], [-4.174, 2.087, 0.0], [-4.174, 6.262, 0.0], [-2.087, 6.262, 1.476], [2.087, 2.087, 1.476], [-2.087, 2.087, 1.476], [-6.262, 4.174, 2.952], [2.087, 4.174, 2.952], [-2.087, 4.174, 2.952], [0.0, 4.174, 4.428], [-4.174, 4.174, 4.428], [0.0, 0.0, 4.428], [-4.172, 2.087, 5.904], [-4.177, 6.263, 5.904], [-0.0, 2.087, 5.905], [2.086, 2.088, 7.379], [-2.086, 2.086, 7.378], [-2.088, 6.264, 7.369], [2.088, 4.174, 8.854], [-2.103, 4.181, 8.846], [-6.243, 4.17, 8.852], [-0.018, 4.205, 10.305], [-4.158, 8.317, 10.309], [-4.169, 4.173, 10.35], [-0.0, 2.091, 11.764], [-4.179, 6.263, 11.848], [0.009, 6.254, 11.85], [-2.078, 1.883, 12.888], [2.079, 2.275, 12.889], [-2.085, 6.28, 12.914], [2.115, 4.164, 14.915], [-0.017, 2.123, 14.664], [-5.222, 3.151, 15.107], [-3.1, 5.199, 15.121], [-0.505, 4.67, 15.398], [-3.626, 7.897, 15.336], [-5.777, 5.717, 15.426], [-2.584, 2.613, 15.495], [-4.71, 6.838, 17.664], [-4.18, 4.163, 17.482], [0.557, 5.709, 17.811], [1.023, 3.112, 17.32], [-6.781, 4.689, 17.776], [-2.052, 6.283, 17.531], [-1.558, 3.679, 17.831], [-1.016, 1.094, 17.296], [2.071, 4.174, 19.919], [-5.741, 5.731, 20.07], [-5.166, 3.084, 19.976], [-0.571, 4.619, 20.368], [-0.0, 2.086, 19.727], [-3.637, 7.846, 20.115], [-3.141, 5.242, 19.804], [-2.546, 2.649, 20.292]]}}, {"contact_face": "(100)", "contact_strains_percent": [-1.2, -1.2], "area_angstrom2": 87.1, "formula": "Au36In40P45Zn42", "electron_barrier_eV": 0.51, "hole_barrier_eV": 0.83, "interface_energy_J_per_m2": 0.64, "k_mesh": [4, 4, 1], "largest_force_eV_per_angstrom": 0.072, "relaxation_settled": true, "thickest_mixed_layer_angstrom": 0.0, "contact_atoms": 78, "contact_atoms_over_3.6_angstrom_from_the_semiconductors": 57, "structure_from_the_learned_potential": {"lattice_angstrom": [[4.174, 8.349, 0.0], [-8.349, 4.174, 0.0], [2.874, -0.277, 39.988]], "species": ["Zn", "Zn", "Zn", "Zn", "Zn", "Zn", "Zn", "Zn", "Zn", "Au", "Au", "Au", "Au", "Au", "Au", "Au", "Au", "Au", "Zn", "Zn", "Zn", "Zn", "Zn", "Zn", "Zn", "Zn", "P", "P", "P", "P", "P", "In", "In", "In", "In", "In", "P", "P", "P", "P", "P", "In", "In", "In", "In", "In", "P", "P", "P", "P", "P", "In", "In", "In", "In", "In", "P", "P", "P", "P", "P", "In", "In", "In", "In", "In", "P", "P", "P", "P", "P", "In", "In", "In", "In", "In", "P", "P", "P", "P", "P", "In", "In", "In", "In", "In", "P", "P", "P", "P", "P", "In", "In", "In", "In", "In", "P", "P", "P", "P", "P", "In", "In", "In", "In", "In", "P", "P", "P", "P", "P", "Zn", "Zn", "Zn", "Zn", "Zn", "Zn", "Zn", "Au", "Au", "Au", "Au", "Au", "Au", "Au", "Au", "Au", "Zn", "Zn", "Zn", "Zn", "Zn", "Zn", "Zn", "Zn", "Zn", "Au", "Au", "Au", "Au", "Au", "Au", "Au", "Au", "Au", "Zn", "Zn", "Zn", "Zn", "Zn", "Zn", "Zn", "Zn", "Zn", "Au", "Au", "Au", "Au", "Au", "Au", "Au", "Au", "Au"], "cartesian_positions_angstrom": [[-1.767, 4.698, -16.974], [-6.002, 3.054, -16.768], [-3.291, 8.8, -16.912], [0.891, 3.15, -16.926], [2.157, 6.086, -16.886], [-4.562, 6.118, -16.886], [-3.312, 1.778, -16.712], [-0.279, 7.482, -16.743], [-0.268, 0.577, -16.659], [0.192, 5.275, -15.274], [-1.194, 2.661, -15.217], [-3.633, 4.03, -15.292], [-4.172, 10.779, -15.355], [-2.404, 6.714, -15.324], [-5.526, 8.216, -15.328], [1.906, 8.168, -15.033], [-1.818, 9.4, -14.729], [-6.254, 3.953, -14.312], [-7.207, 6.342, -14.328], [-4.695, 6.12, -14.122], [-3.565, 1.733, -13.941], [-0.305, 7.526, -13.744], [-3.98, 8.509, -13.183], [3.891, 8.26, -13.131], [-0.195, 4.048, -12.931], [-4.233, 4.243, -12.514], [-0.045, 6.125, -11.907], [-4.206, 10.438, -11.892], [-0.01, 1.959, -11.883], [-4.156, 6.464, -11.752], [-4.125, 2.125, -11.712], [2.066, 6.213, -10.408], [-2.157, 10.434, -10.362], [-2.029, 6.269, -10.316], [-6.302, 6.27, -10.327], [-2.047, 2.091, -10.268], [2.093, 8.297, -8.889], [-6.26, 4.171, -8.873], [-2.076, 8.363, -8.864], [2.059, 4.177, -8.861], [-2.067, 4.191, -8.827], [0.014, 8.362, -7.393], [-4.178, 4.176, -7.38], [-4.181, 8.345, -7.399], [-0.003, -0.02, -7.391], [0.005, 4.184, -7.343], [-4.172, 2.087, -5.904], [-4.176, 6.265, -5.908], [-4.173, 10.426, -5.906], [0.0, 2.071, -5.908], [0.002, 6.282, -5.898], [2.087, 6.262, -4.428], [-2.087, 2.087, -4.428], [-2.087, 6.262, -4.428], [-2.087, 10.436, -4.428], [-6.262, 6.262, -4.428], [2.087, 8.349, -2.952], [-2.087, 4.174, -2.952], [-2.087, 8.349, -2.952], [-6.262, 4.174, -2.952], [2.087, 4.174, -2.952], [-4.174, 8.349, -1.476], [0.0, 0.0, -1.476], [0.0, 4.174, -1.476], [0.0, 8.349, -1.476], [-4.174, 4.174, -1.476], [-4.174, 10.436, 0.0], [0.0, 2.087, 0.0], [0.0, 6.262, 0.0], [-4.174, 2.087, 0.0], [-4.174, 6.262, 0.0], [-2.087, 6.262, 1.476], [-2.087, 10.436, 1.476], [-6.262, 6.262, 1.476], [2.087, 6.262, 1.476], [-2.087, 2.087, 1.476], [-2.087, 8.349, 2.952], [-6.262, 4.174, 2.952], [2.087, 4.174, 2.952], [2.087, 8.349, 2.952], [-2.087, 4.174, 2.952], [0.0, 4.174, 4.428], [0.0, 8.349, 4.428], [-4.174, 4.174, 4.428], [-4.174, 8.349, 4.428], [0.0, 0.0, 4.428], [-0.017, 6.261, 5.906], [-4.151, 2.085, 5.895], [-4.168, 6.263, 5.906], [-4.178, 10.437, 5.906], [-0.012, 2.087, 5.905], [-6.266, 6.269, 7.37], [2.07, 6.277, 7.375], [-2.085, 2.084, 7.407], [-2.097, 6.271, 7.409], [-2.066, 10.422, 7.351], [-6.262, 4.158, 8.813], [2.091, 4.183, 8.844], [-2.05, 8.371, 8.877], [2.038, 8.345, 8.884], [-2.091, 4.174, 8.886], [-4.178, 12.426, 10.27], [-4.162, 8.406, 10.303], [-4.208, 4.087, 10.323], [0.016, 4.248, 10.339], [-0.008, 8.346, 10.448], [0.116, 2.043, 11.626], [-3.961, 6.269, 11.752], [-4.281, 10.437, 11.874], [0.006, 6.248, 11.927], [-0.208, 10.458, 11.914], [-6.154, 6.195, 12.529], [-2.292, 10.312, 13.045], [2.065, 6.392, 13.075], [-1.954, 6.06, 13.219], [-3.051, 2.611, 13.734], [-0.45, 1.768, 13.821], [-4.276, 7.254, 13.978], [-2.075, 8.171, 14.828], [1.889, 8.675, 14.838], [-1.21, 4.013, 14.924], [-3.674, 11.987, 15.09], [-3.876, 4.908, 15.217], [0.303, 6.419, 15.124], [-6.526, 6.414, 15.139], [-5.393, 9.24, 15.203], [-1.099, 10.743, 15.333], [0.862, 4.317, 16.604], [-0.434, 1.637, 16.549], [-0.191, 8.574, 16.663], [-3.237, 9.862, 16.679], [-4.395, 7.107, 16.753], [-1.811, 5.966, 16.666], [-3.026, 2.768, 16.654], [-5.914, 4.445, 16.811], [2.496, 7.078, 16.812], [-1.104, 3.683, 18.279], [-6.7, 6.52, 18.256], [-3.711, 4.952, 18.357], [1.802, 9.178, 18.349], [-3.791, 12.102, 18.326], [-1.078, 10.624, 18.342], [0.314, 6.459, 18.378], [-5.291, 9.101, 18.322], [-2.387, 7.92, 18.358], [-1.714, 5.753, 20.004], [0.92, 4.352, 19.941], [-4.525, 6.983, 19.893], [-3.129, 2.878, 19.96], [-0.365, 1.626, 19.931], [-5.856, 4.446, 19.899], [-0.335, 8.598, 19.964], [2.536, 7.107, 19.89], [-3.182, 10.009, 19.902], [-1.104, 3.614, 21.632], [-6.685, 6.429, 21.522], [-3.748, 4.938, 21.661], [1.789, 9.149, 21.562], [-3.744, 12.104, 21.598], [-1.111, 10.705, 21.516], [0.452, 6.527, 21.507], [-5.232, 9.145, 21.383], [-2.509, 7.882, 21.486]]}, "structure_relaxed_in_r2scan": {"lattice_angstrom": [[4.174, 8.349, 0.0], [-8.349, 4.174, 0.0], [2.866, -0.256, 39.906]], "species": ["Zn", "Zn", "Zn", "Zn", "Zn", "Zn", "Zn", "Zn", "Zn", "Au", "Au", "Au", "Au", "Au", "Au", "Au", "Au", "Au", "Zn", "Zn", "Zn", "Zn", "Zn", "Zn", "Zn", "Zn", "P", "P", "P", "P", "P", "In", "In", "In", "In", "In", "P", "P", "P", "P", "P", "In", "In", "In", "In", "In", "P", "P", "P", "P", "P", "In", "In", "In", "In", "In", "P", "P", "P", "P", "P", "In", "In", "In", "In", "In", "P", "P", "P", "P", "P", "In", "In", "In", "In", "In", "P", "P", "P", "P", "P", "In", "In", "In", "In", "In", "P", "P", "P", "P", "P", "In", "In", "In", "In", "In", "P", "P", "P", "P", "P", "In", "In", "In", "In", "In", "P", "P", "P", "P", "P", "Zn", "Zn", "Zn", "Zn", "Zn", "Zn", "Zn", "Au", "Au", "Au", "Au", "Au", "Au", "Au", "Au", "Au", "Zn", "Zn", "Zn", "Zn", "Zn", "Zn", "Zn", "Zn", "Zn", "Au", "Au", "Au", "Au", "Au", "Au", "Au", "Au", "Au", "Zn", "Zn", "Zn", "Zn", "Zn", "Zn", "Zn", "Zn", "Zn", "Au", "Au", "Au", "Au", "Au", "Au", "Au", "Au", "Au"], "cartesian_positions_angstrom": [[-1.806, 4.711, -16.965], [-5.985, 2.972, -16.713], [-3.324, 8.784, -16.885], [0.905, 3.097, -16.896], [2.168, 6.056, -16.916], [-4.521, 6.101, -16.827], [-3.312, 1.778, -16.657], [-0.259, 7.435, -16.761], [-0.271, 0.603, -16.624], [0.201, 5.255, -15.3], [-1.199, 2.672, -15.218], [-3.613, 4.032, -15.22], [-4.175, 10.809, -15.39], [-2.371, 6.705, -15.299], [-5.534, 8.232, -15.291], [1.877, 8.158, -15.063], [-1.848, 9.384, -14.72], [-6.254, 3.966, -14.32], [-7.206, 6.344, -14.32], [-4.698, 6.131, -14.113], [-3.591, 1.712, -13.939], [-0.293, 7.516, -13.752], [-3.962, 8.498, -13.166], [3.9, 8.253, -13.162], [-0.212, 4.067, -12.95], [-4.218, 4.253, -12.52], [-0.048, 6.131, -11.91], [-4.202, 10.441, -11.905], [-0.03, 1.966, -11.915], [-4.151, 6.469, -11.748], [-4.119, 2.141, -11.711], [2.067, 6.214, -10.427], [-2.156, 10.433, -10.383], [-2.026, 6.267, -10.317], [-6.314, 6.279, -10.352], [-2.04, 2.1, -10.27], [2.099, 8.299, -8.893], [-6.263, 4.171, -8.888], [-2.076, 8.366, -8.866], [2.056, 4.181, -8.863], [-2.07, 4.194, -8.82], [0.018, 8.362, -7.398], [-4.189, 4.175, -7.388], [-4.181, 8.342, -7.406], [0.002, -0.019, -7.399], [0.008, 4.186, -7.345], [-4.173, 2.091, -5.907], [-4.178, 6.264, -5.91], [-4.173, 10.424, -5.91], [-0.002, 2.071, -5.908], [0.002, 6.283, -5.896], [2.087, 6.262, -4.428], [-2.087, 2.087, -4.428], [-2.087, 6.262, -4.428], [-2.087, 10.436, -4.428], [-6.262, 6.262, -4.428], [2.087, 8.349, -2.952], [-2.087, 4.174, -2.952], [-2.087, 8.349, -2.952], [-6.262, 4.174, -2.952], [2.087, 4.174, -2.952], [-4.174, 8.349, -1.476], [0.0, 0.0, -1.476], [0.0, 4.174, -1.476], [0.0, 8.349, -1.476], [-4.174, 4.174, -1.476], [-4.174, 10.436, 0.0], [0.0, 2.087, 0.0], [0.0, 6.262, 0.0], [-4.174, 2.087, 0.0], [-4.174, 6.262, 0.0], [-2.087, 6.262, 1.476], [-2.087, 10.436, 1.476], [-6.262, 6.262, 1.476], [2.087, 6.262, 1.476], [-2.087, 2.087, 1.476], [-2.087, 8.349, 2.952], [-6.262, 4.174, 2.952], [2.087, 4.174, 2.952], [2.087, 8.349, 2.952], [-2.087, 4.174, 2.952], [0.0, 4.174, 4.428], [0.0, 8.349, 4.428], [-4.174, 4.174, 4.428], [-4.174, 8.349, 4.428], [0.0, 0.0, 4.428], [-0.018, 6.259, 5.909], [-4.15, 2.088, 5.896], [-4.17, 6.265, 5.912], [-4.178, 10.439, 5.91], [-0.007, 2.087, 5.91], [-6.265, 6.271, 7.377], [2.07, 6.276, 7.381], [-2.082, 2.087, 7.409], [-2.096, 6.268, 7.417], [-2.062, 10.425, 7.354], [-6.257, 4.162, 8.821], [2.087, 4.185, 8.852], [-2.039, 8.375, 8.877], [2.032, 8.347, 8.888], [-2.093, 4.173, 8.899], [-4.181, 12.42, 10.272], [-4.152, 8.418, 10.3], [-4.211, 4.087, 10.347], [0.017, 4.246, 10.361], [-0.008, 8.351, 10.472], [0.118, 2.034, 11.646], [-3.936, 6.281, 11.749], [-4.284, 10.44, 11.876], [0.008, 6.25, 11.949], [-0.211, 10.465, 11.949], [-6.134, 6.216, 12.497], [-2.306, 10.326, 13.055], [2.072, 6.342, 13.081], [-1.94, 6.049, 13.248], [-3.056, 2.636, 13.756], [-0.45, 1.759, 13.836], [-4.257, 7.191, 13.977], [-2.107, 8.148, 14.887], [1.882, 8.76, 14.971], [-1.189, 4.025, 14.956], [-3.727, 11.975, 15.077], [-3.86, 4.867, 15.24], [0.353, 6.449, 15.136], [-6.54, 6.488, 15.106], [-5.375, 9.193, 15.193], [-1.145, 10.734, 15.346], [0.861, 4.338, 16.653], [-0.382, 1.656, 16.554], [-0.227, 8.596, 16.712], [-3.247, 9.868, 16.713], [-4.364, 7.103, 16.722], [-1.778, 5.978, 16.671], [-3.033, 2.685, 16.603], [-5.953, 4.479, 16.749], [2.506, 7.024, 16.811], [-1.155, 3.667, 18.229], [-6.664, 6.52, 18.244], [-3.726, 4.939, 18.297], [1.845, 9.134, 18.315], [-3.781, 12.101, 18.307], [-1.121, 10.674, 18.357], [0.332, 6.506, 18.381], [-5.304, 9.077, 18.303], [-2.401, 7.907, 18.359], [-1.726, 5.702, 19.971], [0.878, 4.374, 19.888], [-4.493, 6.938, 19.869], [-3.125, 2.876, 19.92], [-0.376, 1.627, 19.887], [-5.83, 4.471, 19.894], [-0.325, 8.642, 19.908], [2.594, 7.087, 19.917], [-3.224, 10.007, 19.916], [-1.107, 3.581, 21.597], [-6.689, 6.468, 21.44], [-3.699, 4.897, 21.729], [1.791, 9.149, 21.546], [-3.694, 12.166, 21.584], [-1.106, 10.707, 21.458], [0.442, 6.574, 21.446], [-5.246, 9.061, 21.347], [-2.488, 7.838, 21.412]]}}, {"contact_face": "(100)", "contact_strains_percent": [4.8, 4.8], "area_angstrom2": 87.1, "formula": "Au32In40P45Zn38", "electron_barrier_eV": 0.56, "hole_barrier_eV": 0.77, "interface_energy_J_per_m2": 0.6, "k_mesh": [4, 4, 1], "largest_force_eV_per_angstrom": 0.04, "relaxation_settled": true, "thickest_mixed_layer_angstrom": 0.0, "contact_atoms": 70, "contact_atoms_over_3.6_angstrom_from_the_semiconductors": 52, "structure_from_the_learned_potential": {"lattice_angstrom": [[4.174, 8.349, 0.0], [-8.349, 4.174, 0.0], [2.63, -4.356, 38.809]], "species": ["Zn", "Zn", "Zn", "Zn", "Zn", "Zn", "Zn", "Zn", "Au", "Au", "Au", "Au", "Au", "Au", "Au", "Au", "Zn", "Zn", "Zn", "Zn", "Zn", "Zn", "Zn", "P", "P", "P", "P", "P", "In", "In", "In", "In", "In", "P", "P", "P", "P", "P", "In", "In", "In", "In", "In", "P", "P", "P", "P", "P", "In", "In", "In", "In", "In", "P", "P", "P", "P", "P", "In", "In", "In", "In", "In", "P", "P", "P", "P", "P", "In", "In", "In", "In", "In", "P", "P", "P", "P", "P", "In", "In", "In", "In", "In", "P", "P", "P", "P", "P", "In", "In", "In", "In", "In", "P", "P", "P", "P", "P", "In", "In", "In", "In", "In", "P", "P", "P", "P", "P", "Zn", "Zn", "Zn", "Zn", "Zn", "Zn", "Zn", "Au", "Au", "Au", "Au", "Au", "Au", "Au", "Au", "Zn", "Zn", "Zn", "Zn", "Zn", "Zn", "Zn", "Zn", "Au", "Au", "Au", "Au", "Au", "Au", "Au", "Au", "Zn", "Zn", "Zn", "Zn", "Zn", "Zn", "Zn", "Zn", "Au", "Au", "Au", "Au", "Au", "Au", "Au", "Au"], "cartesian_positions_angstrom": [[-1.388, 6.166, -16.713], [-3.621, 2.222, -16.475], [-4.448, 5.332, -16.462], [-5.393, 7.958, -16.198], [1.197, 6.893, -16.444], [-4.032, 12.318, -16.233], [-0.758, 2.454, -16.262], [-2.924, 9.672, -16.262], [0.671, 4.504, -15.315], [-0.772, 8.783, -15.092], [-3.163, 7.239, -15.018], [-6.792, 5.968, -14.955], [-2.215, 4.233, -14.946], [-5.97, 3.313, -14.949], [2.089, 8.797, -14.782], [3.15, 6.037, -14.841], [-0.812, 6.345, -14.103], [-3.715, 2.502, -13.81], [-4.432, 5.092, -13.713], [-8.277, 4.222, -13.272], [-0.206, 3.989, -12.948], [-4.165, 8.502, -12.94], [0.276, 8.262, -12.7], [-4.156, 10.584, -11.949], [-0.012, 1.981, -11.878], [-4.223, 6.438, -11.849], [-0.023, 6.103, -11.786], [0.07, 10.284, -11.627], [-2.129, 10.452, -10.358], [-6.302, 6.282, -10.371], [2.178, 6.263, -10.36], [-1.992, 2.046, -10.257], [-2.148, 6.272, -10.345], [-6.261, 4.193, -8.88], [2.082, 4.183, -8.876], [-2.082, 4.186, -8.863], [-2.111, 8.359, -8.87], [2.105, 8.301, -8.816], [-0.017, 8.348, -7.39], [-4.179, 4.168, -7.396], [-4.187, 8.34, -7.382], [0.026, -0.011, -7.363], [0.001, 4.202, -7.384], [-4.174, 2.087, -5.908], [-4.175, 6.252, -5.906], [-4.169, 10.423, -5.895], [0.002, 2.097, -5.911], [-0.003, 6.272, -5.894], [2.087, 6.262, -4.428], [-2.087, 2.087, -4.428], [-2.087, 6.262, -4.428], [-2.087, 10.436, -4.428], [-6.262, 6.262, -4.428], [2.087, 8.349, -2.952], [-2.087, 4.174, -2.952], [-2.087, 8.349, -2.952], [-6.262, 4.174, -2.952], [2.087, 4.174, -2.952], [-4.174, 8.349, -1.476], [0.0, 0.0, -1.476], [0.0, 4.174, -1.476], [0.0, 8.349, -1.476], [-4.174, 4.174, -1.476], [-4.174, 10.436, 0.0], [0.0, 2.087, 0.0], [0.0, 6.262, 0.0], [-4.174, 2.087, 0.0], [-4.174, 6.262, 0.0], [-2.087, 6.262, 1.476], [-2.087, 10.436, 1.476], [-6.262, 6.262, 1.476], [2.087, 6.262, 1.476], [-2.087, 2.087, 1.476], [-2.087, 8.349, 2.952], [-6.262, 4.174, 2.952], [2.087, 4.174, 2.952], [2.087, 8.349, 2.952], [-2.087, 4.174, 2.952], [0.0, 4.174, 4.428], [0.0, 8.349, 4.428], [-4.174, 4.174, 4.428], [-4.174, 8.349, 4.428], [0.0, 0.0, 4.428], [-0.012, 6.258, 5.901], [-4.168, 2.088, 5.897], [-4.17, 6.26, 5.902], [-4.182, 10.437, 5.908], [0.012, 2.085, 5.908], [-6.246, 6.253, 7.39], [2.066, 6.266, 7.382], [-2.081, 2.079, 7.375], [-2.093, 6.261, 7.392], [-2.084, 10.451, 7.369], [-2.054, 8.368, 8.847], [-2.114, 4.159, 8.856], [-6.24, 8.35, 8.853], [2.079, 8.346, 8.871], [-6.288, 4.167, 8.875], [0.002, 4.116, 10.283], [-4.139, 8.443, 10.314], [-4.197, 12.495, 10.371], [0.004, 8.451, 10.365], [-4.205, 4.109, 10.355], [-4.085, 6.293, 11.658], [-0.212, 2.072, 11.796], [0.198, 6.231, 11.731], [-4.097, 10.452, 11.911], [-0.14, 10.446, 11.976], [-1.993, 6.271, 12.546], [-2.228, 2.175, 12.997], [2.286, 6.205, 13.077], [-2.183, 10.617, 13.268], [-7.299, 6.238, 13.711], [-4.627, 6.632, 13.864], [-0.025, 5.362, 13.996], [-0.167, 9.746, 14.849], [-3.113, 8.647, 14.998], [-5.753, 4.42, 14.857], [-6.257, 8.343, 14.974], [3.98, 8.28, 14.992], [-1.095, 3.229, 15.111], [-2.346, 5.858, 15.107], [1.373, 7.276, 15.261], [-3.528, 3.688, 16.083], [-4.945, 10.16, 16.39], [-2.251, 10.737, 16.38], [-1.01, 7.884, 16.484], [2.106, 9.534, 16.417], [-4.491, 6.695, 16.515], [-7.346, 6.104, 16.468], [0.092, 5.321, 16.655], [-0.022, 10.175, 17.974], [1.167, 7.443, 18.111], [-4.217, 12.258, 17.936], [-3.22, 8.712, 17.983], [-2.24, 5.874, 17.972], [-0.905, 3.158, 17.975], [-6.252, 8.213, 17.916], [-5.457, 4.551, 17.825], [-3.105, 3.784, 19.427], [2.259, 9.475, 19.485], [-7.267, 6.016, 19.322], [-2.279, 10.791, 19.391], [-1.119, 8.032, 19.526], [0.076, 5.351, 19.463], [-5.218, 10.233, 19.414], [-4.453, 6.698, 19.37], [-0.065, 10.116, 20.943], [1.114, 7.357, 20.956], [-4.074, 12.26, 20.848], [-3.394, 8.784, 20.919], [-2.289, 5.94, 20.886], [-0.813, 3.204, 20.841], [-6.296, 8.191, 20.818], [-5.296, 4.534, 20.681]]}, "structure_relaxed_in_r2scan": {"lattice_angstrom": [[4.174, 8.349, 0.0], [-8.349, 4.174, 0.0], [2.655, -4.364, 38.797]], "species": ["Zn", "Zn", "Zn", "Zn", "Zn", "Zn", "Zn", "Zn", "Au", "Au", "Au", "Au", "Au", "Au", "Au", "Au", "Zn", "Zn", "Zn", "Zn", "Zn", "Zn", "Zn", "P", "P", "P", "P", "P", "In", "In", "In", "In", "In", "P", "P", "P", "P", "P", "In", "In", "In", "In", "In", "P", "P", "P", "P", "P", "In", "In", "In", "In", "In", "P", "P", "P", "P", "P", "In", "In", "In", "In", "In", "P", "P", "P", "P", "P", "In", "In", "In", "In", "In", "P", "P", "P", "P", "P", "In", "In", "In", "In", "In", "P", "P", "P", "P", "P", "In", "In", "In", "In", "In", "P", "P", "P", "P", "P", "In", "In", "In", "In", "In", "P", "P", "P", "P", "P", "Zn", "Zn", "Zn", "Zn", "Zn", "Zn", "Zn", "Au", "Au", "Au", "Au", "Au", "Au", "Au", "Au", "Zn", "Zn", "Zn", "Zn", "Zn", "Zn", "Zn", "Zn", "Au", "Au", "Au", "Au", "Au", "Au", "Au", "Au", "Zn", "Zn", "Zn", "Zn", "Zn", "Zn", "Zn", "Zn", "Au", "Au", "Au", "Au", "Au", "Au", "Au", "Au"], "cartesian_positions_angstrom": [[-1.353, 6.166, -16.719], [-3.615, 2.235, -16.434], [-4.488, 5.341, -16.432], [-5.392, 7.965, -16.148], [1.205, 6.873, -16.488], [-4.033, 12.297, -16.197], [-0.783, 2.417, -16.173], [-2.961, 9.673, -16.225], [0.646, 4.481, -15.333], [-0.794, 8.811, -15.068], [-3.13, 7.234, -15.04], [-6.799, 5.95, -14.926], [-2.245, 4.274, -14.981], [-5.91, 3.325, -15.008], [2.062, 8.786, -14.807], [3.098, 6.054, -14.803], [-0.792, 6.358, -14.103], [-3.692, 2.525, -13.787], [-4.457, 5.148, -13.713], [-8.323, 4.226, -13.263], [-0.179, 3.992, -12.952], [-4.138, 8.486, -12.97], [0.311, 8.256, -12.709], [-4.153, 10.575, -11.97], [-0.016, 1.984, -11.88], [-4.223, 6.441, -11.834], [-0.016, 6.103, -11.788], [0.084, 10.274, -11.627], [-2.129, 10.444, -10.375], [-6.31, 6.284, -10.372], [2.194, 6.255, -10.371], [-1.982, 2.05, -10.252], [-2.144, 6.271, -10.35], [-6.259, 4.185, -8.888], [2.082, 4.184, -8.871], [-2.079, 4.188, -8.858], [-2.105, 8.36, -8.872], [2.108, 8.295, -8.822], [-0.012, 8.348, -7.395], [-4.178, 4.165, -7.398], [-4.181, 8.338, -7.386], [0.027, -0.016, -7.37], [0.002, 4.202, -7.382], [-4.175, 2.084, -5.911], [-4.177, 6.252, -5.91], [-4.17, 10.421, -5.898], [0.003, 2.095, -5.916], [-0.002, 6.274, -5.898], [2.087, 6.262, -4.428], [-2.087, 2.087, -4.428], [-2.087, 6.262, -4.428], [-2.087, 10.436, -4.428], [-6.262, 6.262, -4.428], [2.087, 8.349, -2.952], [-2.087, 4.174, -2.952], [-2.087, 8.349, -2.952], [-6.262, 4.174, -2.952], [2.087, 4.174, -2.952], [-4.174, 8.349, -1.476], [0.0, 0.0, -1.476], [0.0, 4.174, -1.476], [0.0, 8.349, -1.476], [-4.174, 4.174, -1.476], [-4.174, 10.436, 0.0], [0.0, 2.087, 0.0], [0.0, 6.262, 0.0], [-4.174, 2.087, 0.0], [-4.174, 6.262, 0.0], [-2.087, 6.262, 1.476], [-2.087, 10.436, 1.476], [-6.262, 6.262, 1.476], [2.087, 6.262, 1.476], [-2.087, 2.087, 1.476], [-2.087, 8.349, 2.952], [-6.262, 4.174, 2.952], [2.087, 4.174, 2.952], [2.087, 8.349, 2.952], [-2.087, 4.174, 2.952], [0.0, 4.174, 4.428], [0.0, 8.349, 4.428], [-4.174, 4.174, 4.428], [-4.174, 8.349, 4.428], [0.0, 0.0, 4.428], [-0.017, 6.259, 5.905], [-4.171, 2.089, 5.9], [-4.171, 6.262, 5.906], [-4.187, 10.438, 5.913], [0.009, 2.085, 5.913], [-6.247, 6.251, 7.393], [2.059, 6.266, 7.384], [-2.085, 2.08, 7.381], [-2.097, 6.26, 7.398], [-2.085, 10.448, 7.372], [-2.055, 8.367, 8.853], [-2.126, 4.16, 8.863], [-6.248, 8.349, 8.85], [2.067, 8.348, 8.872], [-6.286, 4.165, 8.878], [-0.005, 4.114, 10.287], [-4.146, 8.45, 10.313], [-4.202, 12.488, 10.369], [0.0, 8.464, 10.384], [-4.211, 4.105, 10.375], [-4.1, 6.302, 11.666], [-0.218, 2.069, 11.788], [0.187, 6.229, 11.736], [-4.097, 10.45, 11.909], [-0.151, 10.45, 12.012], [-2.008, 6.288, 12.55], [-2.214, 2.175, 13.017], [2.289, 6.261, 13.075], [-2.214, 10.644, 13.299], [-7.356, 6.206, 13.717], [-4.642, 6.672, 13.857], [-0.03, 5.426, 14.002], [-0.15, 9.742, 14.771], [-3.1, 8.636, 14.998], [-5.759, 4.467, 14.914], [-6.326, 8.299, 15.019], [3.998, 8.237, 14.986], [-1.054, 3.278, 15.13], [-2.376, 5.853, 15.105], [1.392, 7.274, 15.26], [-3.508, 3.647, 16.06], [-4.922, 10.116, 16.372], [-2.233, 10.722, 16.372], [-0.988, 7.868, 16.424], [2.106, 9.548, 16.407], [-4.504, 6.722, 16.496], [-7.382, 6.09, 16.47], [0.085, 5.349, 16.679], [-0.031, 10.149, 17.949], [1.173, 7.437, 18.09], [-4.237, 12.255, 17.923], [-3.141, 8.7, 17.989], [-2.277, 5.848, 17.967], [-0.902, 3.175, 17.992], [-6.248, 8.22, 17.935], [-5.433, 4.544, 17.808], [-3.098, 3.763, 19.463], [2.226, 9.489, 19.453], [-7.263, 6.009, 19.298], [-2.279, 10.806, 19.369], [-1.08, 8.05, 19.545], [0.075, 5.345, 19.473], [-5.195, 10.231, 19.405], [-4.431, 6.715, 19.366], [-0.078, 10.136, 20.973], [1.133, 7.364, 20.924], [-4.098, 12.271, 20.829], [-3.353, 8.795, 20.922], [-2.246, 5.949, 20.869], [-0.797, 3.171, 20.856], [-6.287, 8.217, 20.821], [-5.302, 4.534, 20.649]]}}], "notes_on_the_results": {"notes": ["in cells 1, 2, 3 and 4 the two interfaces together are rich in the semiconductor's anions, as the search could choose among a face's endings and add atoms; a real contact with fewer to draw on could have another barrier", "the search could add or remove atoms at the chemical potentials given, as if from a reservoir, and the interface energy includes what that gained; had the two crystals been their only source, with pure elements left over, the same cells would give 0.83 J/m², or less if those elements reacted in turn"]}, "run_times": ["structure search with the learned potential PET-MAD, 5 runs (89 to 163 atoms): 512 to 1,289 s each on 16 vCPUs (AMD EPYC).", "r²SCAN relaxation in our DFT code, 4 runs (89 to 163 atoms): 72 to 240 s each on 16 vCPUs (AMD EPYC).", "r²SCAN single point in our DFT code (132 atoms): 1,794 s on 16 vCPUs (AMD EPYC).", "r²SCAN single point in our DFT code (89 atoms): 125 s on 16 vCPUs (AMD EPYC).", "r²SCAN single point in our DFT code, 2 runs (155 to 163 atoms): 212 to 265 s each on 60 vCPUs (Intel Xeon)."]}